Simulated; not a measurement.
{"material": "amorphous SiO₂/largely crystalline HfO₂ with an oxide layer of Ac, at 3.6×10¹⁴ cations/cm²", "family": "thinner and thicker dipole layers between amorphous silica and largely crystalline hafnia", "design": {"dopant": "Ac", "codopant": null, "share": 50, "cations": 4}, "added_cations_1e14_per_cm2": {"Ac": 3.63}, "method": "Learned potentials made this structure. NEP89 quenched the two films, and PET-MAD relaxed them, and then, with every mass set to 25 u, melted the middle of the stack at 5000 K, held it at 3200 K for 4.5 ps, cooled it to 1400 K in 9 ps and then to 100 K, and relaxed it. r²SCAN at 500 eV (PAW, Γ point, dipole correction) then relaxed it for up to 12 steps, towards 0.12 eV/Å. Atoms tagged 0 stayed where the potentials put them, and those tagged 2 moved as one body. The undoped stacks' and crystalline oxides' values were calculated beforehand in the DFT code, with the same PAW files. A threshold shift is the vacuum step of a blank, which is the same stack with a layer of HfO₂, less this stack's. The blank's layer has as many cations as this one. What HSE06 adds to the blank is taken from a blank with eight. No cell was tested for whether bonds still join the silica to the hafnia.", "check_against_measurements": "At this dose the method failed its check. With La, Al and Y, mean shifts from the blank were 0.165 V off, where predicting no shift gives 0.166, though the three came out in the measured order. From the stack with no layer, which wasn't the check's zero, they were 0.05 V off. The measured values were interpolated or scaled from other doses, and the other elements and quantities are unchecked at this one. No measured shift was compared for Ac.", "limits": "There is no silicon channel, gate metal or fixed charge, and the layer was put at the interface by hand. The potentials have no explicit long-range electrostatics. PET-MAD's energies favour large dipoles more than r²SCAN's do, so it probably exaggerates differences between layers. The slab's free faces can set its gap. The melt's height is fixed by an assumed volume for each oxide, which the added thickness mostly repeats.", "note": "This is one small glass. Its step scatters from glass to glass by 0.6 to 1.2 V, depending on the layer, so only the mean of many is a prediction. A state's shares are as the DFT code divides it among the atoms, and another division would give other shares.", "zero_of_the_shifts": "The blank only adds HfO₂ to HfO₂, which should shift nothing, yet its vacuum step lies 0.21 ± 0.05 V from that of the stack with no layer, for an unknown cause. So the zero of these shifts is unsure by about that much, and those from the blank were mostly more negative than the measured ones.", "threshold_shift_of_all_cells_V": {"mean": -0.321, "standard_error": 0.074, "cells": 128, "mean_from_the_stack_with_no_layer": -0.108}, "r2SCAN": {"vacuum_step_hafnia_less_silica_eV": -0.502, "slab_gap_eV": 4.276, "highest_filled_state_shares": {"Si": 0.04, "O": 0.94, "Hf": 0.01, "Ac": 0.01}, "lowest_empty_state_shares": {"Si": 0.0, "O": 0.39, "Hf": 0.61, "Ac": 0.0}, "threshold_shift_V": -0.429, "largest_force_left_eV_per_angstrom": 0.108, "dopants": {"Ac": {"effective_coordination_number": 5.81, "oxygen_bond_angstrom": 2.529, "share_of_its_oxygens_on_Si": 0.61, "share_of_its_oxygens_on_Hf": 0.52}}, "Si_O_Si_bridges": 42, "oxygens_on_one_Si": 12, "O_O_bonds": 0}, "structure_from_the_learned_potentials": {"cell_angstrom": [10.5, 10.5, 28.0], "elements": "Si O Si O O Si Si O Si O O O O Si O Si O O O O Si O Si O O Si Si Si O O O O Si O O Si O O O Si O O O Si O Si O O O O O O O Si Si O O O O O O O Si Si Si O Si O O Si O O O Hf O O O Hf Hf O Hf O O O O O O O O O O Hf O O O Hf O O O Hf O O O O O Hf O O O Hf O Hf O Hf Hf O Hf O O O O O Hf Hf O Hf Hf O O O Hf O Hf Hf O O Hf O O O Hf O Hf Hf O Ac O Ac O O O Ac O Ac", "tags": "0000110001101111111110100001111010101101010011010100110011100000000011001221112122121221222111111121221122212212212212111222111122122112212221111111111111", "positions_angstrom": [[4.75, 7.036, 8.606], [2.42, 5.132, 5.86], [0.911, 1.338, 6.125], [9.968, 1.146, 5.356], [8.71, 10.482, 12.166], [9.004, 5.664, 9.222], [4.015, 5.354, 6.237], [6.361, 6.863, 8.816], [9.177, 10.267, 5.789], [0.849, 7.995, 12.434], [2.284, 4.341, 15.174], [8.077, 5.046, 7.958], [1.82, 3.863, 10.592], [2.921, 3.165, 14.266], [8.204, 5.805, 10.617], [1.416, 9.148, 11.522], [10.224, 4.635, 9.37], [8.8, 8.111, 14.913], [4.576, 0.955, 9.564], [1.158, 8.935, 9.868], [1.345, 4.706, 9.302], [4.184, 5.686, 7.846], [4.222, 8.324, 11.352], [8.884, 2.545, 8.07], [4.571, 6.675, 5.449], [6.017, 2.934, 6.212], [1.333, 4.062, 6.453], [5.512, 0.496, 10.852], [3.022, 9.368, 11.536], [4.33, 7.518, 12.73], [5.509, 9.331, 10.988], [9.097, 10.41, 7.429], [1.023, 3.436, 11.997], [2.568, 8.235, 5.468], [6.306, 5.271, 12.327], [8.727, 3.839, 7.097], [0.804, 0.096, 11.819], [6.884, 0.733, 9.842], [7.56, 3.459, 6.008], [7.733, 6.09, 12.196], [10.188, 4.301, 6.46], [5.531, 1.165, 12.251], [1.618, 2.688, 5.619], [0.97, 7.788, 8.821], [1.682, 6.338, 9.11], [9.915, 0.829, 11.46], [4.386, 8.223, 7.545], [10.245, 2.402, 11.715], [6.209, 0.022, 7.464], [9.64, 0.629, 9.828], [0.701, 8.116, 7.286], [10.209, 9.089, 5.268], [0.598, 4.78, 12.691], [5.661, 4.763, 13.74], [6.171, 10.5, 5.834], [0.667, 1.459, 7.724], [9.72, 7.19, 9.045], [7.602, 7.755, 12.124], [4.06, 7.373, 10.054], [5.818, 1.536, 5.373], [7.659, 10.104, 5.258], [1.819, 3.884, 7.975], [4.148, 8.184, 5.923], [5.887, 1.155, 8.574], [1.2, 8.951, 5.982], [4.926, 4.071, 5.82], [9.696, 1.158, 8.314], [5.078, 9.391, 5.333], [5.395, 6.129, 14.59], [4.841, 7.645, 14.292], [1.77, 10.483, 5.994], [5.759, 2.565, 7.783], [4.003, 5.74, 17.537], [4.395, 2.549, 22.317], [0.395, 9.552, 20.729], [9.625, 9.629, 16.916], [4.423, 8.039, 18.443], [5.766, 9.521, 18.648], [7.061, 7.799, 21.214], [9.575, 7.826, 18.673], [4.397, 6.048, 22.316], [3.252, 0.8, 22.739], [1.643, 0.833, 19.025], [5.694, 7.797, 22.687], [1.551, 4.4, 19.015], [0.397, 6.051, 20.729], [5.645, 9.551, 20.731], [6.873, 6.447, 17.018], [0.442, 4.299, 22.684], [8.171, 2.549, 20.926], [8.173, 6.049, 20.924], [2.549, 4.368, 17.213], [6.872, 7.816, 19.164], [7.862, 0.394, 14.969], [6.607, 2.115, 16.877], [5.663, 6.222, 18.56], [3.845, 2.913, 17.822], [9.29, 2.365, 16.888], [8.501, 4.299, 22.737], [2.869, 7.717, 17.255], [5.642, 2.55, 20.73], [3.253, 7.8, 22.738], [4.475, 0.486, 18.027], [1.614, 7.814, 19.025], [0.392, 2.548, 20.726], [9.646, 2.548, 22.313], [3.25, 4.3, 22.742], [1.97, 9.619, 17.087], [5.692, 4.298, 22.686], [9.649, 9.548, 22.317], [1.373, 2.594, 17.101], [9.646, 6.048, 22.314], [0.445, 0.8, 22.686], [0.111, 6.064, 18.54], [1.81, 4.299, 21.213], [2.923, 9.55, 20.927], [2.703, 1.067, 17.258], [5.645, 6.048, 20.729], [6.972, 9.461, 17.08], [9.571, 0.752, 18.829], [9.495, 4.362, 18.654], [8.503, 0.801, 22.741], [4.397, 9.549, 22.316], [7.06, 0.799, 21.215], [6.64, 3.75, 14.528], [0.338, 9.571, 18.564], [8.401, 7.872, 16.962], [6.882, 0.788, 19.082], [2.92, 2.55, 20.928], [2.924, 6.048, 20.927], [5.597, 2.382, 18.57], [5.693, 0.801, 22.688], [1.809, 0.798, 21.212], [7.866, 9.299, 13.732], [2.06, 2.65, 13.001], [8.172, 9.55, 20.933], [1.812, 7.799, 21.213], [6.422, 4.27, 18.851], [8.503, 7.796, 22.74], [0.444, 7.8, 22.685], [7.059, 4.299, 21.213], [9.541, 6.181, 16.651], [8.272, 0.672, 17.148], [10.494, 2.59, 18.586], [3.314, 1.866, 15.24], [7.984, 4.314, 16.483], [1.516, 6.208, 16.973], [0.292, 6.446, 14.179], [3.669, 7.913, 15.381], [4.327, 3.787, 13.626], [5.935, 8.872, 14.257], [7.714, 8.584, 9.808], [8.672, 5.703, 13.411], [5.74, 1.47, 14.585]]}, "structure_after_r2SCAN": {"cell_angstrom": [10.5, 10.5, 28.0], "elements": "Si O Si O O Si Si O Si O O O O Si O Si O O O O Si O Si O O Si Si Si O O O O Si O O Si O O O Si O O O Si O Si O O O O O O O Si Si O O O O O O O Si Si Si O Si O O Si O O O Hf O O O Hf Hf O Hf O O O O O O O O O O Hf O O O Hf O O O Hf O O O O O Hf O O O Hf O Hf O Hf Hf O Hf O O O O O Hf Hf O Hf Hf O O O Hf O Hf Hf O O Hf O O O Hf O Hf Hf O Ac O Ac O O O Ac O Ac", "tags": "0000110001101111111110100001111010101101010011010100110011100000000011001221112122121221222111111121221122212212212212111222111122122112212221111111111111", "positions_angstrom": [[4.75, 7.036, 8.606], [2.42, 5.132, 5.86], [0.911, 1.338, 6.125], [9.968, 1.146, 5.356], [8.778, 10.566, 12.06], [9.019, 5.685, 9.214], [4.015, 5.354, 6.237], [6.361, 6.863, 8.816], [9.177, 10.267, 5.789], [0.932, 8.161, 12.293], [2.408, 4.701, 14.927], [8.077, 5.046, 7.958], [1.833, 3.928, 10.574], [2.949, 3.447, 14.054], [8.306, 5.853, 10.64], [1.5, 9.314, 11.391], [10.238, 4.651, 9.312], [9.025, 8.416, 14.765], [4.566, 0.945, 9.529], [1.214, 9.016, 9.764], [1.356, 4.738, 9.279], [4.184, 5.686, 7.846], [4.247, 8.407, 11.248], [8.884, 2.545, 8.07], [4.571, 6.675, 5.449], [6.017, 2.934, 6.212], [1.333, 4.062, 6.453], [5.507, 0.514, 10.82], [3.106, 9.523, 11.404], [4.368, 7.628, 12.622], [5.567, 9.349, 10.886], [9.097, 10.41, 7.429], [0.932, 3.591, 11.932], [2.568, 8.235, 5.468], [6.331, 5.521, 12.189], [8.727, 3.839, 7.097], [0.891, 0.263, 11.697], [6.893, 0.794, 9.832], [7.56, 3.459, 6.008], [7.815, 6.229, 12.19], [10.188, 4.301, 6.46], [5.513, 1.172, 12.217], [1.618, 2.688, 5.619], [0.97, 7.788, 8.821], [1.704, 6.357, 9.094], [9.962, 0.939, 11.401], [4.386, 8.223, 7.545], [10.193, 2.524, 11.619], [6.209, 0.022, 7.464], [9.655, 0.636, 9.802], [0.701, 8.116, 7.286], [10.209, 9.089, 5.268], [0.462, 4.962, 12.531], [5.606, 4.951, 13.526], [6.171, 10.5, 5.834], [0.667, 1.459, 7.724], [9.755, 7.205, 9.024], [7.767, 7.885, 12.061], [4.014, 7.404, 10.012], [5.818, 1.536, 5.373], [7.659, 10.104, 5.258], [1.819, 3.884, 7.975], [4.148, 8.184, 5.923], [5.887, 1.155, 8.574], [1.2, 8.951, 5.982], [4.926, 4.071, 5.82], [9.696, 1.158, 8.314], [5.078, 9.391, 5.333], [5.36, 6.263, 14.481], [4.921, 7.814, 14.155], [1.77, 10.483, 5.994], [5.759, 2.565, 7.783], [4.171, 6.189, 17.35], [4.644, 3.008, 22.029], [0.644, 10.011, 20.441], [9.834, 10.028, 16.674], [4.667, 8.488, 18.169], [5.988, 9.98, 18.36], [7.31, 8.258, 20.927], [9.823, 8.265, 18.477], [4.647, 6.506, 22.028], [3.501, 1.258, 22.451], [1.88, 1.268, 18.783], [5.943, 8.256, 22.399], [1.772, 4.849, 18.749], [0.646, 6.51, 20.441], [5.895, 10.01, 20.443], [7.041, 6.878, 16.703], [0.692, 4.758, 22.396], [8.42, 3.008, 20.638], [8.423, 6.508, 20.636], [2.759, 4.79, 16.962], [7.144, 8.265, 18.849], [8.021, 0.682, 14.73], [6.875, 2.546, 16.621], [5.889, 6.665, 18.266], [4.072, 3.35, 17.551], [9.52, 2.802, 16.574], [8.751, 4.758, 22.449], [3.061, 8.115, 17.064], [5.892, 3.009, 20.442], [3.503, 8.259, 22.45], [4.756, 0.922, 17.592], [1.849, 8.249, 18.777], [0.641, 3.007, 20.438], [9.896, 3.007, 22.026], [3.5, 4.758, 22.454], [2.181, 10.044, 16.855], [5.942, 4.757, 22.398], [9.899, 10.007, 22.029], [1.587, 3.028, 16.871], [9.896, 6.507, 22.026], [0.694, 1.259, 22.398], [0.304, 6.464, 18.291], [2.059, 4.758, 20.925], [3.173, 10.009, 20.639], [2.903, 1.488, 17.021], [5.895, 6.507, 20.441], [7.183, 9.898, 16.811], [9.798, 1.19, 18.547], [9.69, 4.778, 18.422], [8.753, 1.26, 22.453], [4.646, 10.008, 22.028], [7.309, 1.258, 20.928], [6.551, 3.916, 14.307], [0.559, 10.007, 18.294], [8.587, 8.282, 16.828], [7.102, 1.234, 18.815], [3.17, 3.009, 20.64], [3.174, 6.507, 20.639], [5.846, 2.845, 18.276], [5.943, 1.26, 22.4], [2.059, 1.257, 20.924], [7.969, 9.493, 13.627], [1.933, 2.83, 12.969], [8.421, 10.008, 20.645], [2.061, 8.258, 20.925], [6.628, 4.722, 18.548], [8.752, 8.255, 22.453], [0.694, 8.259, 22.397], [7.309, 4.758, 20.925], [9.711, 6.594, 16.493], [8.522, 1.107, 16.842], [10.682, 3.036, 18.31], [3.392, 2.192, 15.041], [8.145, 4.738, 16.011], [1.698, 6.613, 16.705], [0.459, 6.677, 14.1], [3.736, 8.234, 15.159], [4.27, 4.033, 13.255], [6.063, 8.979, 14.121], [7.781, 8.661, 9.761], [8.624, 5.844, 13.511], [5.794, 1.626, 14.528]]}, "run_times": ["melt and quench of 2 cells with the learned potential PET-MAD, 64 runs (154 atoms): 1,925 to 4,629 s each on 4 vCPUs (AMD EPYC, Intel Xeon).", "r²SCAN relaxation, 128 runs (154 atoms): 229 to 1,231 s each on 16 vCPUs (AMD EPYC, Intel Xeon).", "HSE06 single point, 4 runs (154 atoms): 626 to 1,275 s each on 16 vCPUs (AMD EPYC)."]}